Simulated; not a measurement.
{"formula": "Sc4PdZn2In", "space_group": "R-3m", "property": "plasma frequency and Fermi velocity", "method": {"name": "r²SCAN", "program": "The DFT code and BoltzTraP2 26.3.1", "known_error": "In our tests on 28 metals, its plasma frequencies missed the measured ones by 13% in the median and were mostly too high, most of all in the magnets Fe and FeSn, at 1.7 and 2.6 times the measured."}, "notes": ["BoltzTraP2 interpolated the bands from 144 irreducible k-points. The sums over the Fermi surface are at 300 K, without spin–orbit coupling. The plasma frequency is Drude's, unscreened. All electrons are taken to have one mean free path λ, which isn't calculated. Correlations that make electrons heavier are left out."], "values": {"plasma_frequency_eV": 3.68, "rms_fermi_velocity_1e5_m_per_s": 4.12, "resistivity_times_mean_free_path_1e-16_ohm_m2": 16.4, "lowest_plasma_frequency_eV": 3.66, "highest_plasma_frequency_eV": 3.74, "resistivity_times_mean_free_path_along_best_axis_1e-16_ohm_m2": 16.1, "resistivity_times_mean_free_path_along_worst_axis_1e-16_ohm_m2": 16.6}, "structure": {"cell": {"a": 4.79, "c": 23.322}, "sites": [["Sc", "6c", 0, 0, 0.1182], ["Sc", "6c", 0, 0, 0.37], ["Pd", "3a", 0, 0, 0], ["Zn", "6c", 0, 0, 0.247], ["In", "3b", 0, 0, 0.5]], "relaxed_in": "r²SCAN", "starting_structure": "a calculated one from the Alexandria database"}, "ground_state": {"method": "r²SCAN", "program": "dft", "energy_above_hull_meV_per_atom": 26, "magnetic_order": "none"}, "notes_on_the_results": {"notes": ["The plasma frequency is 3.66 eV in the ab plane and 3.74 along c, with a root mean square of 3.68. On their own k-mesh, these sums have 0.59 states per eV and atom at the Fermi level.", "The resistivity times λ is 16.6 × 10⁻¹⁶ Ω m² in the ab plane and 16.1 along c, with a harmonic mean of 16.4."]}, "run_times": {"this_property": ["r²SCAN single point with band energies, 2 runs (8 atoms, 256 k-points): 9 s (bands at 58 k-points) and 13 s (bands at 144 k-points) on 4 vCPUs (AMD EPYC).", "r²SCAN single point with band energies (8 atoms, 256 k-points, bands at 320 k-points): 12 s on 16 vCPUs (AMD EPYC).", "BoltzTraP2, band interpolation and Boltzmann transport, 2 runs (8 atoms, 6 bands): 4 s (58 irreducible k-points) and 4 s (144 irreducible k-points) on 4 vCPUs (AMD EPYC).", "Together these used 5.2 vCPU-minutes."]}}